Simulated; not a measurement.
{"formula": "Y6MgAl5", "space_group": "Cmmm", "property": "phonon-limited electrical resistivity", "method": {"name": "Harmonic phonons and their coupling to the electrons by linear response in r²SCAN, without spin–orbit coupling, and then the Boltzmann equation, whose result our own script scales to the converged plasma energy", "program": "dft", "known_error": "In our tests it gave 0.35 to 1.6 times the measured resistivities of 37 compounds, and typically 0.85 times."}, "notes": ["The mesh of phonons stands for a supercell 13 Å wide. The electrons' smearing of 0.4 eV, with which the phonons were calculated, can hide a weak charge-density wave. For the sums over the Fermi surface, the phonons and their coupling were interpolated onto a much denser mesh.", "The resistivity that is given without an axis is the inverse of the conductivity's mean over directions, the mean free path is a mean too, and the plasma energy a root mean square.", "The mean free path isn't scaled to the converged plasma energy, and its convergence with the mesh for the Fermi surface wasn't checked. With an eighth of the points on the mesh for the Fermi surface, the resistivity comes out within 1%, and the wire's differs by under 1%. The full mesh's density of states is within 3% of the converged one. The phonons' own mesh wasn't refined. At q = (0, 0, 0.5), q = (0, 1, 0), q = (0.5, 0.5, 0) and q = (0.5, 0.5, 0.5) in the reciprocal axes of the cell that is given, where a distortion would double the primitive cell, the phonons are merely interpolated, so an instability there could be missed.", "In our tests on 20 superconductors, λ in r²SCAN was typically 1.5 times the value inferred from experiment."], "structure": {"cell": {"a": 5.131, "b": 15.435, "c": 7.237}, "sites": [["Y", "4k", 0, 0, 0.2568], ["Y", "8n", 0, 0.3301, 0.2507], ["Mg", "2b", 0.5, 0, 0], ["Al", "2c", 0.5, 0, 0.5], ["Al", "4i", 0, 0.1599, 0], ["Al", "4j", 0, 0.1654, 0.5]], "relaxed_in": "r²SCAN", "starting_structure": "a calculated one from the Alexandria database"}, "values": {"resistivity_300K_microohm_cm": 27, "resistivity_by_axis_300K_microohm_cm": {"a": 33, "b": 26, "c": 24}, "resistivity_rise_300K_percent_per_K": 0.36, "resistivity_77K_microohm_cm": 4.4, "resistivity_of_8nm_wire_along_best_of_three_axes_300K_microohm_cm": 52, "current_weighted_mean_free_path_300K_nm": 10, "drude_lifetime_300K_fs": 20, "electronic_thermal_conductivity_by_wiedemann_franz_300K_W_per_m_K": 27, "plasma_energy_eV": 3.0, "plasma_energy_by_axis_eV": {"a": 2.7, "b": 3.0, "c": 3.2}, "root_mean_square_fermi_speed_1e6_m_per_s": 0.47, "states_of_both_spins_at_fermi_level_per_eV_per_atom": 0.36, "electron_phonon_coupling_lambda": 0.19, "transport_electron_phonon_coupling": 0.21, "phonon_energy_below_which_half_of_the_transport_coupling_lies_meV": 15, "phonon_energy_below_which_half_of_the_resistivity_at_77K_lies_meV": 12}, "ground_state": {"method": "r²SCAN", "program": "dft", "energy_above_hull_meV_per_atom": 17, "magnetic_order": "none"}, "notes_on_the_results": {"notes": ["In μΩ cm, the resistivity is 1207 times the transport coupling, λ_tr, over the square of the plasma energy in eV, times 0.96 for how fully 300 K excites the phonons, and times 0.98 for the rest: the current favours the states that scatter least, and the bands change within kT of the Fermi level. The rise with temperature and the value at 77 K are by Ziman's formula, which at 77 K lay 10 to 80% above the full Boltzmann equation in our tests.", "The wire is a square one along b, the best of three directions at right angles, whose walls scatter every electron diffusely. Wires in other directions may differ: in our two tests on cubic metals, they gave up to 7% more in NiAl, and about twice as much in ReO₃."]}, "run_times": {"this_property": ["r²SCAN single point (12 atoms, 48 k-points): 12 s on 4 vCPUs (Intel Xeon).", "r²SCAN single point (12 atoms, 320 k-points): 15 s on 16 vCPUs (Intel Xeon).", "r²SCAN relaxation (12 atoms, 144 k-points, 2 steps): 10 s on 16 vCPUs (Intel Xeon).", "r²SCAN DFPT electron–phonon coupling with its ground state, Boltzmann resistivity and Eliashberg equations (12 atoms, 162 k-points, 6-point q-mesh, 3,072-point fine k- and q-mesh): 49 min on 60 vCPUs (Intel Xeon).", "Together these used 49 vCPU-hours."]}}